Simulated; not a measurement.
{"formula": "C13H11NO5", "space_group": "P-1", "property": "Bader charges", "method": {"name": "r²SCAN+rVV10, with Bader's analysis of the density", "program": "our DFT code", "known_error": "In our tests on over 100 crystals, our DFT code's and VASP's mean charges of an element differed by 0.01 e in the median, and by about 0.3 e at most, in perchlorates, where our DFT code's match a calculation with all the electrons."}, "notes": ["Sites are numbered by element in the order of the structure's list, and are given only where an element's atoms differ by 0.05 e or more.", "A Bader charge is not an oxidation state: in a salt it's usually smaller, and in an alloy it also counts how the atoms share the space.", "Our own script averages the atoms' charges, and gives any maximum of the density on a bond between two like atoms of a non-metal or metalloid to those atoms.", "The remaining notes are on the crystal's structure and ground state.", "In a crystal of molecules, the gap in r²SCAN+rVV10 was typically 35 to 45% narrower than by G₀W₀ in our tests."], "values": {"mean_charges_e": {"C": 0.38, "H": 0.24, "O": -1.25, "N": -1.37}, "charges_of_unlike_sites_e": {"C1": -0.02, "C2": 0.03, "C3": 0.02, "C4": -0.01, "C5": 0.45, "C6": -0.02, "C7": 0.63, "C8": -0.01, "C9": 0.54, "C10": 1.69, "C11": -0.04, "C12": -0.04, "C13": 1.73, "H1": 0.11, "H2": 0.1, "H3": 0.1, "H4": 0.08, "H5": 0.09, "H6": 0.18, "H7": 0.07, "H8": 0.66, "H9": 0.54, "H10": 0.66, "H11": 0.08}, "mean_basin_volumes_Å3": {"C": 9.7, "H": 4.9, "O": 16.7, "N": 13.8}}, "structure": {"cell": {"a": 7.067, "b": 7.416, "c": 11.46, "alpha": 74.69, "beta": 78.04, "gamma": 89.45}, "sites": [["C", "2i", 0.0193, 0.2571, 0.1514], ["C", "2i", 0.0317, 0.2791, 0.7091], ["C", "2i", 0.0732, 0.7735, 0.0691], ["C", "2i", 0.1103, 0.7767, 0.1849], ["C", "2i", 0.1153, 0.2857, 0.9338], ["C", "2i", 0.1681, 0.8017, 0.8511], ["C", "2i", 0.1639, 0.2988, 0.0452], ["C", "2i", 0.2152, 0.8195, 0.9581], ["C", "2i", 0.2143, 0.3372, 0.7172], ["C", "2i", 0.281, 0.8305, 0.485], ["C", "2i", 0.2949, 0.0355, 0.465], ["C", "2i", 0.3393, 0.1565, 0.3531], ["C", "2i", 0.3564, 0.3624, 0.335], ["H", "2i", 0.0057, 0.2842, 0.6186], ["H", "2i", 0.0474, 0.271, 0.238], ["H", "2i", 0.2538, 0.8193, 0.19], ["H", "2i", 0.2754, 0.8314, 0.7651], ["H", "2i", 0.2625, 0.0847, 0.5477], ["H", "2i", 0.3296, 0.3856, 0.6367], ["H", "2i", 0.3606, 0.861, 0.9603], ["H", "2i", 0.3417, 0.6279, 0.4064], ["H", "2i", 0.3859, 0.3904, 0.8269], ["H", "2i", 0.3663, 0.3898, 0.1124], ["H", "2i", 0.3694, 0.1066, 0.2706], ["O", "2i", 0.2035, 0.7269, 0.5855], ["O", "2i", 0.3322, 0.4233, 0.4292], ["O", "2i", 0.3564, 0.7733, 0.3865], ["O", "2i", 0.3472, 0.3518, 0.037], ["O", "2i", 0.3991, 0.464, 0.2241], ["N", "2i", 0.2512, 0.3373, 0.826]], "relaxed_in": "r²SCAN+rVV10", "starting_structure": "a measured one from the Crystallography Open Database"}, "ground_state": {"method": "r²SCAN+rVV10", "program": "our DFT code", "energy_above_hull_meV_per_atom": 205, "magnetic_order": "none"}, "notes_on_the_results": {"notes": ["The basins leave out 2% of the cell, where the density is under 0.001 electrons per bohr³.", "The remaining notes are on the crystal's structure and ground state.", "Its volume ends 5% smaller than in the measured structure from which it began. The calculation leaves out thermal and zero-point expansion."]}, "run_times": {"this_property": ["Our DFT code, r²SCAN+rVV10 single point with Bader charges (60 atoms, 72 k-points): 39 s on 16 vCPUs (AMD EPYC)."]}}